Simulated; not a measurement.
{"formula": "Rh4Sn3Bi", "space_group": "Pm", "property": "relaxed structure and formation energy", "method": {"name": "r²SCAN", "program": "dft", "known_error": "On alloys and other crystals with few anions or none in our tests, it missed measured formation enthalpies by 0.05 eV per atom and volumes by 1.5% on average. Its competing phases and elements may have used any of our builds. Put on one zero, their energies agreed within 0.13 meV per atom in nine of ten, but about one magnetic run in fifty ended in another state."}, "notes": ["A learned potential took the relaxation's first steps, and DFT finished it. No distortion of lower symmetry was looked for, except any that an order of spins or orbitals brings, so the crystal may be unstable against one.", "The values with spin–orbit coupling rest on a further run, with no atom moved. All the others leave it out. In our tests on four compounds of Pb, formation energies lay 0.12 eV per atom below measured enthalpies on average without the coupling, and 0.03 below with it.", "The hull is built from a list of measured and predicted phases of these elements, in the same method. Most of those were relaxed by a learned potential and then loosely by DFT, which in a few left the potential's cell as it was.", "In our tests the cohesive energies of 22 transition metals missed by 0.4 eV per atom on average, and a compound carries its elements' errors in proportion.", "Without spin–orbit coupling, which lowers free atoms of Tl, Pb, Bi and Po, the cohesive energy is too high.", "The states at the Fermi level are averaged over about 0.1 eV.", "A label such as Rh1 counts that element's sites, in the structure's order.", "The formation energy is relative to fcc Rh, grey Sn and rhombohedral Bi.", "Our list of phases has no other structure of this formula, so none was compared.", "r²SCAN puts grey tin, the reference for Sn, about 0.1 eV per atom too far below white tin, the metal (against the real difference in Mehl et al., arXiv:2010.07168). So a metal's formation energy can be about 0.1 eV too high for each Sn atom, as our fit to measured intermetallics also finds, with a wide scatter. That changes its energy above the hull only where elemental Sn is a competing phase."], "values": {"formation_energy_eV_per_atom": -0.418, "energy_above_hull_meV_per_atom": 2, "cohesive_energy_eV_per_atom": 4.65, "band_gap_eV": 0.0, "states_at_fermi_level_per_eV_per_atom": 0.43, "unenhanced_sommerfeld_coefficient_mJ_per_K2_per_mol_of_atoms": 1.02, "density_g_per_cm3": 10.57, "volume_Å3_per_atom": 19.18, "magnetic_order": "none", "formation_energy_with_spin_orbit_eV_per_atom": -0.395, "band_gap_with_spin_orbit_eV": 0.0, "states_at_fermi_level_with_spin_orbit_per_eV_per_atom": 0.44, "dimensions_of_bonding": 3, "is_polar": true, "nearest_neighbours_Å": {"Rh–Sn": 2.64, "Rh–Bi": 2.69}, "neighbours": {"Rh1": "4 Sn (2 at 2.66, 1 at 2.67 and 1 at 2.73 Å), 2 Bi at 2.75 Å and 2 Rh at 2.90 and 2.99 Å", "Rh2": "4 Sn (1 at 2.65, 2 at 2.71 and 1 at 2.81 Å), 2 Bi at 2.71 Å and 2 Rh at 2.90 and 2.99 Å", "Rh3 and Rh4": "5 Sn at 2.64 to 2.72 Å, 1 Bi at 2.69 to 2.76 Å and 2 Rh at 2.93 to 2.96 Å", "Sn1": "6 Rh at 2.67 to 2.81 Å and 2 Bi at 3.37 Å", "Sn2 and Sn3": "6 Rh at 2.64 to 2.73 Å and 2 Sn at 3.33 Å", "Bi": "6 Rh at 2.69 to 2.76 Å and 2 Sn at 3.37 Å"}, "shortest_distances_of_other_pairs_Å": {"Bi–Bi": 3.96}, "lowest_mixture_of_other_formulas": [{"formula": "RhSn", "space_group": "Pnma", "share_of_atoms": 0.5, "formation_energy_eV_per_atom": -0.488, "structure_is_by_analogy": true}, {"formula": "Rh2SnBi", "space_group": "P2_1/c", "share_of_atoms": 0.5, "formation_energy_eV_per_atom": -0.352, "structure_is_from": "OQMD"}], "energy_above_that_mixture_meV_per_atom": 2}, "structure": {"cell": {"a": 5.819, "b": 3.963, "c": 6.655, "beta": 90.11}, "sites": [["Rh", "1a", 0, 0, 0], ["Rh", "1a", 0.492, 0, 0.9294], ["Rh", "1b", 0.0092, 0.5, 0.44], ["Rh", "1b", 0.5071, 0.5, 0.507], ["Sn", "1a", 0.2885, 0, 0.3121], ["Sn", "1a", 0.794, 0, 0.6311], ["Sn", "1b", 0.2087, 0.5, 0.8051], ["Bi", "1b", 0.709, 0.5, 0.1316]], "relaxed_in": "r²SCAN", "before_relaxation": {"source": "a guess, made by putting other elements into another crystal's structure, and relaxing or resizing it with learned potentials", "space_group": "Pm", "cell": {"a": 5.851, "b": 3.944, "c": 6.61, "beta": 90.26}, "sites": [["Rh", "1a", 0, 0, 0], ["Rh", "1a", 0.493, 0, 0.9152], ["Rh", "1b", 0.0112, 0.5, 0.4253], ["Rh", "1b", 0.509, 0.5, 0.5066], ["Sn", "1a", 0.2943, 0, 0.3048], ["Sn", "1a", 0.7998, 0, 0.6242], ["Sn", "1b", 0.2043, 0.5, 0.7989], ["Bi", "1b", 0.7041, 0.5, 0.1247]]}}, "notes_on_the_results": {"notes": ["The RhSn in the mixture lies 27 meV per atom below a measured form, which is in space group P2_13 (COD 1538742).", "The relaxed crystal is itself among the listed phases, one built by analogy with a form of Rh₄Sn₃Sb.", "No lower state came from starting with parallel spins."]}, "run_times": {"relaxation_and_ground_state": ["The learned potential PET-MAD, first guess at the structure, which DFT may not use (8 atoms): 14 s on 4 vCPUs (AMD EPYC).", "r²SCAN single point, 4 runs (8 atoms): from 13 s (210 k-points, light settings) to 24 s (210 k-points, spin-polarised, light settings) on 4 vCPUs (AMD EPYC), summing to 83 s.", "r²SCAN single point (8 atoms, 540 k-points): 14 s on 16 vCPUs (AMD EPYC).", "r²SCAN relaxation (8 atoms, 240 k-points, 7 steps): 18 s on 16 vCPUs (AMD EPYC).", "r²SCAN single point with band energies (8 atoms, 280 k-points, bands at 400 k-points): 19 s on 16 vCPUs (AMD EPYC).", "r²SCAN single point with density of states (8 atoms, 128 k-points, 1,024-point k-mesh for the density of states): 16 s on 16 vCPUs (AMD EPYC).", "r²SCAN+SOC single point with density of states (8 atoms, 128 k-points, 1,024-point k-mesh for the density of states): 51 s on 16 vCPUs (AMD EPYC).", "Together these used 38 vCPU-minutes."]}}